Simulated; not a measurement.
{"formula": "IrSn", "space_group": "P6_3/mmc", "property": "surface energy and work function", "of": {"face": "(1 0 -1 1)", "termination": "half a plane of Ir, with Sn at 1.23 Å beneath it as cut"}, "method": {"name": "r²SCAN on a slab", "program": "dft", "known_error": "In our r²SCAN tests, work functions were 0.2 eV too low on average and up to 0.7 (37 faces of 16 crystals), and five elements' mean surface energies within 21% of measurement; compounds' are untested."}, "notes": ["The surface stress is rough: in our test on one face of a metal, it went from 0.8 to 1.9 N/m with the mesh and the thickness.", "The cut leaves half of one plane on each side, and a face that ends in a whole plane can have very different values.", "The cut breaks 19.0 Ir–Sn (2.70 Å) and 3.8 Ir–Ir (2.82 Å) bonds per nm², for the two new faces together.", "The slab is bare and stoichiometric. A learned potential (PET-OMat) chose its cut and starting positions, from which r²SCAN relaxed it. A reconstruction may have been missed, and no other thickness was tried.", "The values leave out spin–orbit coupling."], "structure": {"cell": {"a": 3.989, "c": 5.634}, "sites": [["Ir", "2a", 0, 0, 0], ["Sn", "2c", "1/3", "2/3", 0.25]], "relaxed_in": "r²SCAN", "starting_structure": "a measured one from the Crystallography Open Database", "slab": {"atoms": 40, "thickness_A": 14.7, "surface_cell": {"a": 6.9, "b": 7.98, "gamma": 106.8}}}, "values": {"surface_energy_J_per_m2": 1.62, "work_function_eV": 4.53, "tensile_surface_stress_averaged_over_directions_N_per_m": 0.7, "outer_atoms_move_out_from_slab_middle_A": {"Ir": -0.2}}, "ground_state": {"method": "r²SCAN", "program": "dft", "energy_above_hull_meV_per_atom": 0, "magnetic_order": "none"}, "notes_on_the_results": {"notes": ["Another cut of this face gives 1.66 J/m², as the mean of its two sides."]}, "run_times": {"this_property": ["The learned potential PET-OMat, first guess at the structure, which DFT may not use (4 atoms): 9 s on 4 vCPUs (AMD EPYC).", "The learned potential PET-OMat, screening and relaxations of candidate slabs, 3 runs (at most 112 atoms): from 22 s (1 face) to 1.8 min (13 faces) on 16 vCPUs (AMD EPYC), summing to 2.9 min.", "r²SCAN relaxation in a fixed cell, 5 runs (cell with vacuum): from 47 s (12 atoms, 100 k-points, 5 steps) to 14 min (40 atoms, 30 k-points, 7 steps) on 16 vCPUs, summing to 28 min.", "r²SCAN single point, 6 runs: from 21 s (8 atoms, 1,344 k-points) to 3.9 min (40 atoms, 56 k-points, cell with vacuum) on 16 vCPUs (AMD EPYC), summing to 9.3 min.", "r²SCAN single point, 4 runs: from 24 s (4 atoms, 2,352 k-points) to 2.3 min (4 atoms, 2,576 k-points) on 4 vCPUs, summing to 4.5 min.", "Together these used 11 vCPU-hours.", "These runs were for 5 cuts of its faces together."]}}